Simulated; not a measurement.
{"formula": "Ag2HgSiTe2Se2", "space_group": "C2", "property": "lattice thermal conductivity", "of": {"temperature_K": 300}, "method": {"name": "the phonons' Boltzmann equation with three-phonon, four-phonon and isotope scattering, and wave-like tunnelling between branches, on forces from r²SCAN+rVV10", "program": "The DFT code, phono3py 4.13 and FourPhonon 1.3, with our own scripts for the force constants", "known_error": "In our tests near 300 K, some in PBEsol, crystals that were too anharmonic for this method or had imaginary modes came out at 0.3 to 4 times the measured value."}, "notes": ["Te and Se are ordered here on sites with like surroundings, over which a real sample may mix them at random. The conductivity is the ordered model's. Scattering by disorder is left out, so the disordered alloy's may be several times lower, above all where it mixes unlike masses.", "Wavevectors q are in the reciprocal axes of the conventional cell.", "The values leave out spin–orbit coupling.", "The remaining notes are on the crystal's structure and ground state.", "r²SCAN+rVV10 puts Cu's and Ag's filled d levels too high, so such a compound's gap is typically 0.6 to 1.1 eV too narrow, and can close.", "With spin–orbit coupling a gap in r²SCAN+rVV10 is usually too narrow, so it needn't be nearer the real one than the gap without."], "caution": "Some of these results are doubtful; see the notes after them.", "structure": {"cell": {"a": 13.377, "b": 6.056, "c": 6.024, "beta": 115.11}, "sites": [["Ag", "4c", 0.2454, 0, 0.292], ["Hg", "2a", 0, 0.609, 0], ["Si", "2b", 0, 0.0854, 0.5], ["Te", "4c", 0.1346, 0.8299, 0.8264], ["Se", "4c", 0.1062, 0.2772, 0.3553]], "relaxed_in": "r²SCAN+rVV10", "starting_structure": "a calculated one from the Open Quantum Materials Database"}, "values": {"conductivity_W_per_m_K": null}, "ground_state": {"method": "r²SCAN+rVV10", "program": "dft", "energy_above_hull_meV_per_atom": 67, "magnetic_order": "none"}, "notes_on_the_results": {"notes": ["The conductivity isn't settled, since at 300 K the calculated widths of its phonons are on average 13.6% of their frequencies, and we trust this perturbation theory only up to 8%. Without four-phonon scattering, whose calculated rates are unsure once they are so high, the mean width would be 8.1%. The fitted force constants give no imaginary phonon.", "The solution itself came to 0.23 W/(m K), as a mean over directions. That and the figures below may be far off, and count as no values. In our tests, crystals that were too anharmonic mostly came out at 0.4 to 0.9 times their measured conductivities, but CuI at 4 times. The force constants were fitted to the forces in 178 randomly displaced supercells, with Born charges found by perturbation theory with r²SCAN.", "By direction, the solution came to 0.25 W/(m K) along a, 0.21 along b and 0.25 along c, and its principal values are 0.21, 0.24 and 0.25. The lowest lies along b.", "The heat capacity is 1.43 MJ/(m³ K). In displacements as large as classical thermal motion's, the cubic forces are 24% of the harmonic ones. The strongest bonds set that figure, which says little of a loosely held atom. Over all the modes, most of which carry little heat, the phonons' widths are on average 13.6% of their frequencies, and would be 8.1% without four-phonon scattering. Four-phonon collisions make 45% of the scattering of those that carry the heat.", "Half of the heat is carried by phonons below 21 cm⁻¹, and nine tenths below 122, in a spectrum that reaches 422 and whose widest gap runs from 188 to 323. Half is carried by free paths of over 1.1 nm, in modes that hold 1.9% of the heat capacity. Half is carried by phonons that are faster than 0.89 km/s, and half by those that live longer than 1.7 ps. These medians follow whichever modes still carry the heat, so more scattering can raise them.", "By frequency, in steps of 20 cm⁻¹ from zero, the shares of the heat are 47, 20, 12, 6, 1, 3, 2, 2 and 1%, with 5% above 180. By branch, counted from the lowest at each wavevector, the first 6 carry 23, 24, 9, 5, 5 and 3%, and the other 18 together 30%.", "These are the 8 modes with the largest shares of the heat on this mesh of 1,210 wavevectors, each with its number of equivalent wavevectors, its frequency, speed and lifetime, and their joint share: branch 1 at q = (0, 0, 1/11), ×2, 4 cm⁻¹, 1.7 km/s, 17 ps, 3.2%; branch 1 at q = (1/5, 0, 0), ×2, 7 cm⁻¹, 1.4 km/s, 22 ps, 2.9%; branch 2 at q = (1/5, 0, 0), ×2, 9 cm⁻¹, 1.5 km/s, 20 ps, 2.8%; branch 1 at q = (1/5, 0, −1/11), ×2, 7 cm⁻¹, 1.6 km/s, 16 ps, 2.8%; branch 2 at q = (0, 1/11, 0), ×2, 8 cm⁻¹, 1.6 km/s, 15 ps, 2.4%; branch 2 at q = (0, 1/11, 1/11), ×4, 11 cm⁻¹, 1.8 km/s, 6.2 ps, 2.2%; branch 2 at q = (1/5, 0, −1/11), ×2, 10 cm⁻¹, 1.7 km/s, 9.0 ps, 1.8%; branch 1 at q = (1/5, 1/11, 0), ×4, 8 cm⁻¹, 1.1 km/s, 14 ps, 1.7%. The modes nearest Γ also stand for the longer waves that the mesh misses, so their shares, and those of the lowest frequencies, depend on the mesh. The four-phonon rates are sampled at random, so the lifetime and share of a mode that is scattered mostly that way can be far off.", "It would be 45% higher without four-phonon scattering, 1% higher with one isotope of each element, and the same by relaxation times, which treat every collision as resisting the flow. Tunnelling between modes gives 63% of it, or 0.15 W/(m K), which is left out of the shares of the heat above. Our own correction for the longest sound waves, which phono3py's mesh samples poorly, gives 5% of the conductivity. In grains of 100 nm, whose walls scatter every phonon, it is 0.23 W/(m K), or 100% as much. That includes 0.15 W/(m K) of tunnelling, which was calculated again with the walls' scattering added to the modes' widths. Of the heat in those grains, tunnelling aside, half is carried below 23 cm⁻¹ and nine tenths below 129, and the lowest three branches carry 53%. With tunnelling, the conductivity within such a grain is 0.24 W/(m K) along a, 0.21 along b and 0.24 along c. Tunnelling isn't calculated again for the mean values without four-phonon scattering and with one isotope of each element, but is held at 0.15 W/(m K).", "By the fitted force constants, the lowest optical mode at Γ is 20 cm⁻¹, with 50% of its kinetic energy on Hg, 25% on Ag and 19% on Te; and the lowest mode of the waves that double the cell, at q = (1, 0, 1/2), is 12 cm⁻¹, with 37% of its kinetic energy on Hg, 36% on Ag and 21% on Te. Under 40 cm⁻¹ the fit can be off by tens of cm⁻¹, and can hide a weak instability. A mode can be low because its atoms are heavy, so these shares needn't show which atom is held most loosely.", "At 300 K its phonons are strongly damped. Heat then also shifts their frequencies, which is left out, and can change the value by a third or more.", "A separate calculation of its harmonic spectrum, by frozen waves, found no imaginary mode at its own wavevectors."]}, "run_times": {"this_property": ["Drawing of randomly displaced supercells: 1 s on 4 vCPUs (AMD EPYC).", "r²SCAN+rVV10 single point, 162 runs: from 8 s (24 atoms, 12 k-points) to 32 s (40 atoms, 16 k-points) on 16 vCPUs (AMD EPYC), summing to 35 min.", "r²SCAN+rVV10 single point, 20 runs (24 atoms, 9 k-points): 21 to 24 s each on 4 vCPUs (AMD EPYC), summing to 7.5 min.", "r²SCAN DFPT permittivity and Born charges with their ground state (8 atoms, 200 k-points, further k-points of its own for the field's response): 8 s on one H100 GPU.", "phono3py and FourPhonon, phonon Boltzmann transport with three-phonon scattering and randomly sampled four-phonon processes, after a fit of force constants to given forces (8 atoms, 1,210 three-phonon q-points): 4.2 min on 16 vCPUs (AMD EPYC).", "Together these used 11 vCPU-hours and 8 s of an H100."]}}